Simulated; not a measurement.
{"formula": "BaSbAsO6", "space_group": "P312", "property": "Raman spectrum", "method": {"name": "harmonic modes at Γ, from force constants, Born charges and Raman tensors by perturbation theory in r²SCAN, with Placzek's formula for a powder's areas at 532 nm and 300 K, off resonance", "program": "The DFT code, with our own scripts for the modes, their symmetries and their areas", "known_error": "In our tests on 40 insulators, half of 110 measured Raman lines were met within 1.4%, and nine in ten within 7%; the line of largest area was the one that is measured strongest in 8 of 10 crystals (whose spectra we took from memory), and no efficiency was set against a measured one."}, "notes": ["Strongest means of largest area. Widths aren't calculated, and a narrow line may stand taller.", "Only a few kinds of bond are examined in naming a mode's motion, so it may also stretch others.", "Stability away from Γ wasn't calculated.", "The values leave out spin–orbit coupling.", "The remaining notes are on the crystal's structure and ground state.", "The gap in r²SCAN is typically 20 to 30% too narrow, by our tests."], "structure": {"cell": {"a": 5.118, "c": 5.831}, "sites": [["Ba", "1a", 0, 0, 0], ["Sb", "1d", "1/3", "2/3", 0.5], ["As", "1f", "2/3", "1/3", 0.5], ["O", "6l", 0.3955, 0.0203, 0.3153]], "relaxed_in": "r²SCAN", "starting_structure": "a calculated one from the Alexandria database"}, "values": {"lines_allowed_by_symmetry": 11, "strongest_line_cm-1": 700, "strongest_line_percent_of_area": 76, "strongest_line_efficiency_1e-9_per_cm_per_sr": 220, "total_efficiency_1e-9_per_cm_per_sr": 280, "lines": [{"frequency_cm-1": 94, "symmetry": "E", "area_percent_of_strongest": "<1", "kinetic_energy_and_motion": "Ba 68%"}, {"frequency_cm-1": 223, "symmetry": "E", "area_percent_of_strongest": 10, "kinetic_energy_and_motion": "O 98%"}, {"frequency_cm-1": 309, "symmetry": "A1", "area_percent_of_strongest": 3, "kinetic_energy_and_motion": "O 100%"}, {"frequency_cm-1": 314, "symmetry": "E", "area_percent_of_strongest": "<1", "kinetic_energy_and_motion": "O 70%, Sb 30%"}, {"frequency_cm-1": 372, "symmetry": "E", "area_percent_of_strongest": 3, "kinetic_energy_and_motion": "As 63%, O 18%, Sb 18%"}, {"frequency_cm-1": 469, "symmetry": "E", "area_percent_of_strongest": 2, "kinetic_energy_and_motion": "O 95%; stretches As–O"}, {"frequency_cm-1": 513, "symmetry": "E", "area_percent_of_strongest": "<1", "kinetic_energy_and_motion": "O 88%; stretches As–O"}, {"frequency_cm-1": 562, "symmetry": "E", "area_percent_of_strongest": "<1", "kinetic_energy_and_motion": "O 100%"}, {"frequency_cm-1": 673, "symmetry": "A1", "area_percent_of_strongest": 7, "kinetic_energy_and_motion": "O 100%; stretches As–O"}, {"frequency_cm-1": 700, "symmetry": "A1", "area_percent_of_strongest": 100, "kinetic_energy_and_motion": "O 100%"}, {"frequency_cm-1": 701, "symmetry": "E", "area_percent_of_strongest": 5, "kinetic_energy_and_motion": "O 97%"}], "optical_modes_by_where_symmetry_allows_them": {"Raman": "3A1", "infrared": "5A2", "Raman and infrared": "8E"}, "mean_electronic_permittivity": 3.29}, "ground_state": {"method": "r²SCAN", "program": "dft", "energy_above_hull_meV_per_atom": 17, "magnetic_order": "none"}, "notes_on_the_results": {"notes": ["In the vibration at 700 cm⁻¹, with the largest move of an atom taken as 0.1 Å, the first-order changes of length include +0.03 Å for As–O (1.85 Å long), +0.09 Å for Sb–O (1.99 Å long) and −0.08 Å for Ba–O (2.70 Å long).", "Polar modes are given at their transverse frequencies, with only the Raman area that is scattered within about 15 cm⁻¹ of those. Their longitudinal and oblique waves scatter at other frequencies, up to 721 cm⁻¹, and are left out of the lines, the total and the shares."]}, "run_times": {"this_property": ["r²SCAN DFPT Γ-point phonons, permittivity and Born charges with their ground state (9 atoms, 81 k-points, further k-points of its own for the field's response): 22 s on 16 vCPUs (AMD EPYC).", "r²SCAN DFPT Raman tensors and χ⁽²⁾ with their ground state (9 atoms, 3×3×3 k-mesh, 4×4×4 k-mesh for the density and further k-points of its own for the field's response): 58 s on 16 vCPUs (Intel Xeon).", "Together these used 21 vCPU-minutes."]}}